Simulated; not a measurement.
{"material": "Cu₃Al with Pd on 9 of 18 Cu sites and Sn on 1 of 6 Al sites", "family": "alloyed compounds of solder joints and wire bonds", "design": {"compound": "Cu3Al", "pad_additive": "Pd", "pad_percent": 50, "solder_additive": "Sn", "solder_percent": 20}, "formula": "Cu9Pd9Al5Sn", "started_from": "a structure of the plain compound from a list of calculated crystals, which a learned potential may have relaxed", "space_group_of_that_start": "Pmmn", "method": "r²SCAN, at 0 K, with the cell and atoms relaxed and without spin–orbit coupling", "check_against_measurements": {"summary": "For plain compounds the change of volume passed its check against diffraction, where differences between two missed by 1.6 percentage points (root mean square, 106 crystals), or 2.1 for those of Fe and Co (19). So did an additive's effect on it in alloys without Fe or Co, missing by 0.8 in 10 series. The heat was compared with calorimetry on 52 crystals, and on 11 additions, whose effects it missed by 3.7 kJ for each mole of atoms, against a bar of 2.5, and the energy above rivals is unchecked.", "properties": {"change of volume": {"bar": "missed, with an error in an additive's effect of 1.01 percentage points in alloys with Fe or Co, the only ones that missed, against a bar of 1 and 1.7 for predicting no change", "least_change_taken_as_resolved": "2.2 percentage points"}, "heat of reaction": {"bar": "missed, with an error in a change of 11 kJ for each mole of atoms, against a bar of 8 and 27 for predicting no change", "least_change_taken_as_resolved": "11.1 kJ/mol of atoms"}}}, "warnings": "The compound is in the lowest of the ordered structures that were tried, which isn't always the one that is known, and it may form only when hot or under pressure. Most measured compounds of Cu, Ni, Fe and Co give out more heat than is calculated, so a positive heat needn't mean that one doesn't form. The rivals are the elements and a list of binary compounds, calculated in the same way, with no solid solutions or ternary compounds. Phonons aren't tested.", "volume_change_on_forming_from_the_solid_elements_percent": -5.65, "heat_of_formation_kJ_per_mole_of_atoms": -46.75, "energy_above_its_rivals_kJ_per_mole_of_atoms": 3.21, "rivals_lowest_mixture_by_shares_of_the_atoms": {"Cu": 0.375, "Pd2Al": 0.375, "PdAl": 0.167, "PdSn": 0.083}, "largest_move_of_an_atom_on_relaxing_angstrom": 0.54, "largest_strain_of_the_cells_shape_percent": 12.5, "passes_the_test_of_stability": false, "test_of_stability": "On relaxing, no atom moves by over 0.6 Å and the cell's shape strains by at most 12%. The crystal also lies at most 5 kJ for each mole of atoms above its rivals, or, if the compound without additives already lies above its own rivals, at most 5 kJ more than that.", "volume_cubic_angstrom_per_atom": 13.538, "density_g_per_cm3": 9.114, "structure_before_relaxing": {"cell_angstrom": [[6.3929, 0.0, 0.0], [2.9515, 6.1999, 0.0], [0.4898, 1.285, 8.2012]], "symbols": ["Al", "Al", "Cu", "Cu", "Cu", "Cu", "Pd", "Cu", "Al", "Al", "Cu", "Cu", "Pd", "Pd", "Pd", "Pd", "Al", "Sn", "Cu", "Cu", "Pd", "Pd", "Pd", "Pd"], "fractional_positions": [[0.55853, 0.22073, 0.77927], [0.44147, 0.27927, 0.22073], [0.39059, 0.55471, 0.94529], [0.60941, 0.94529, 0.05471], [0.80859, 0.22117, 0.02975], [0.64254, 0.55327, 0.19581], [0.19141, 0.27883, 0.97025], [0.02413, 0.6134, 0.13753], [0.2252, 0.8874, 0.1126], [0.10814, 0.94593, 0.55407], [0.05725, 0.22137, 0.27863], [0.27608, 0.61196, 0.38804], [0.47525, 0.88783, 0.36309], [0.3092, 0.21994, 0.52914], [0.85808, 0.9455, 0.30358], [0.6908, 0.28006, 0.47086], [0.89186, 0.55407, 0.44593], [0.7748, 0.6126, 0.8874], [0.72392, 0.88804, 0.61196], [0.94275, 0.27863, 0.72137], [0.14192, 0.5545, 0.69642], [0.97587, 0.8866, 0.86247], [0.52475, 0.61217, 0.63691], [0.35746, 0.94673, 0.80419]]}, "structure_after_relaxing": {"cell_angstrom": [[5.75, 0.1067, -0.1764], [2.758, 6.7981, 0.2914], [0.2254, 1.9064, 8.4746]], "symbols": ["Al", "Al", "Cu", "Cu", "Cu", "Cu", "Pd", "Cu", "Al", "Al", "Cu", "Cu", "Pd", "Pd", "Pd", "Pd", "Al", "Sn", "Cu", "Cu", "Pd", "Pd", "Pd", "Pd"], "fractional_positions": [[0.50089, 0.25277, 0.7414], [0.49661, 0.25396, 0.24653], [0.35277, 0.56918, 0.94961], [0.68232, 0.88518, 0.08227], [0.75744, 0.21473, 0.00287], [0.57346, 0.58039, 0.19793], [0.27751, 0.22668, 0.99907], [0.09648, 0.58013, 0.18838], [0.18079, 0.90367, 0.07414], [0.15696, 0.92268, 0.57029], [-0.01716, 0.27356, 0.23211], [0.31961, 0.59371, 0.42], [0.40971, 0.92601, 0.32433], [0.24247, 0.25662, 0.49419], [0.91182, 0.93248, 0.3155], [0.74596, 0.26316, 0.49238], [0.83273, 0.59725, 0.42663], [0.83308, 0.56937, 0.9389], [0.67067, 0.92332, 0.5693], [0.98855, 0.25419, 0.75289], [0.08836, 0.58222, 0.6769], [0.91673, 0.92198, 0.82332], [0.57422, 0.59035, 0.66742], [0.40809, 0.92636, 0.81357]]}, "additives_sites": "One ordered arrangement, the lowest that the learned potential PET-MAD found on relaxing candidates. It also gave the starting volume.", "run_times": ["search of arrangements with the learned potential PET-MAD (24 atoms): 221 s on 16 vCPUs (AMD EPYC).", "r²SCAN relaxation of the cell (24 atoms): 823 s on 16 vCPUs (AMD EPYC).", "r²SCAN relaxation of the cell (24 atoms): 3,097 s on 60 vCPUs (Intel Xeon).", "r²SCAN bands in the DFT code (24 atoms): 95 s on 60 vCPUs (Intel Xeon)."]}